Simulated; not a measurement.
{"formula": "K2Se2O7", "space_group": "C2/c", "property": "band gap under pressure", "method": {"name": "r²SCAN, from cells of slightly less and more volume with the shape and atoms relaxed, at 0 K", "program": "dft", "known_error": "In our tests of r²SCAN on nine mostly stiff crystals without moments, the gap's dE/d ln V was on average 1.0 eV from the measured one and its dE/dP 7 meV per GPa, though a soft crystal's error per GPa can be many times that."}, "notes": ["The remaining notes are on the crystal's structure and ground state.", "The gap in r²SCAN is typically 20 to 30% too narrow, by our tests."], "caution": "The crystal's structure or ground state is in some doubt; see the notes after the results.", "values": {"gap_slope_with_pressure_meV_per_GPa": 38.4, "gap_slope_with_log_volume_eV": -1.01, "least_direct_gap_slope_with_log_volume_eV": -1.32, "hydrostatic_bulk_modulus_GPa": 26.3}, "structure": {"cell": {"a": 12.833, "b": 7.536, "c": 7.499, "beta": 93.84}, "sites": [["K", "8f", 0.1454, 0.1469, 0.3668], ["Se", "8f", 0.1064, 0.321, 0.8717], ["O", "4e", 0, 0.5655, 0.25], ["O", "8f", 0.0557, 0.1988, 0.0216], ["O", "8f", 0.1632, 0.2001, 0.7279], ["O", "8f", 0.174, 0.4889, 0.9462]], "relaxed_in": "r²SCAN", "starting_structure": "a calculated one from the Materials Project"}, "ground_state": {"method": "r²SCAN", "program": "dft", "energy_above_hull_meV_per_atom": 0, "band_gap_eV": 4.03, "magnetic_order": "none"}, "notes_on_the_results": {"notes": ["With 2% less and more volume (steps of 0.02 in ln V), and the shape and atoms relaxed, the pressure changes by +0.56 and −0.49 GPa, which is a bulk modulus of 26.3 GPa. Each 1% of volume changes a by 0.35%, b by 0.35% and c by 0.28%, and the angles too.", "The r²SCAN gap changes by +21 meV when squeezed and by −19 meV when stretched, so dE/d ln V is −1.01 eV and dE/dP is 38.4 meV per GPa.", "The least direct gap changes by +28 meV when squeezed and by −25 meV when stretched, so its dE/d ln V is −1.32 eV and its dE/dP is 50.3 meV per GPa.", "The remaining notes are on the crystal's structure and ground state.", "Learned potentials relaxed some other structures of this formula and put them higher, and DFT didn't calculate them, so one may still be lower."]}, "run_times": {"this_property": ["r²SCAN relaxation in a fixed cell, 9 runs (22 atoms, 5×5×5 k-mesh): from 15 s (2 steps) to 32 s (7 steps) on 16 vCPUs (AMD EPYC), summing to 3.6 min.", "r²SCAN single point with band energies, 3 runs (22 atoms, 3×3×3 k-mesh, bands at 46 k-points): 10 to 11 s each on 16 vCPUs (AMD EPYC), summing to 32 s.", "Together these used 66 vCPU-minutes."]}}